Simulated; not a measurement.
{"formula": "Ag3ReBr6Cl2", "space_group": "C2/m", "property": "Bader charges", "method": {"name": "r²SCAN+rVV10, with Bader's analysis of the density", "program": "our DFT code", "known_error": "In our tests on over 100 crystals, our DFT code's and VASP's mean charges of an element differed by 0.01 e in the median, and by about 0.3 e at most, in perchlorates, where our DFT code's match a calculation with all the electrons."}, "notes": ["A Bader charge is not an oxidation state: in a salt it's usually smaller, and in an alloy it also counts how the atoms share the space.", "Our own script averages the atoms' charges, and gives any maximum of the density on a bond between two like atoms of a non-metal or metalloid to those atoms.", "Electrons between the atoms, as in an electride, count as an atom's unless the density has a maximum there.", "The values leave out spin–orbit coupling.", "The remaining notes are on the crystal's structure and ground state.", "Without a U, r²SCAN+rVV10 can turn an insulating oxide or halide with moments into a metal.", "The magnetic orders were compared without spin–orbit coupling, which is strong on Re, and can change which is lowest.", "r²SCAN+rVV10 can give a metal moments that are too large, or that the real one lacks, and can choose the wrong order."], "structure": {"cell": {"a": 14.225, "b": 7.409, "c": 6.184, "beta": 103.42}, "sites": [["Ag", "2a", 0, 0, 0], ["Ag", "4f", 0.25, 0.25, 0.5], ["Re", "2d", 0, 0.5, 0.5], ["Br", "4i", 0.3856, 0, 0.7497], ["Br", "8j", 0.0962, 0.2584, 0.7374], ["Cl", "4i", 0.165, 0, 0.2552]], "relaxed_in": "r²SCAN+rVV10", "starting_structure": "a calculated one from the Alexandria database"}, "values": {"mean_charges_e": {"Ag": 0.64, "Re": 1.5, "Br": -0.4, "Cl": -0.51}, "mean_basin_volumes_Å3": {"Ag": 19.5, "Re": 14.7, "Br": 31.3, "Cl": 27.2}}, "ground_state": {"method": "r²SCAN+rVV10", "program": "our DFT code", "energy_above_hull_meV_per_atom": 40, "magnetic_order": "ferromagnetic"}, "notes_on_the_results": {"notes": ["The remaining notes are on the crystal's structure and ground state.", "The ground state's Fermi level lies about 0.5 eV below a gap of about 0.5 eV, with 1 hole between them for every 12 atoms."]}, "run_times": {"this_property": ["Our DFT code, r²SCAN+rVV10 single point with Bader charges (12 atoms, 384 k-points, spin-polarised): 36 s on 16 vCPUs (AMD EPYC)."]}}